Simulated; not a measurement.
{"formula": "YFe2Ge2", "space_group": "I4/mmm", "property": "Bader charges", "method": {"name": "r²SCAN, with Bader's analysis of the density", "program": "our DFT code", "known_error": "In our tests on over 100 crystals, our DFT code's and VASP's mean charges of an element differed by 0.01 e in the median, and by about 0.3 e at most, in perchlorates, where our DFT code's match a calculation with all the electrons."}, "notes": ["A Bader charge is not an oxidation state: in a salt it's usually smaller, and in an alloy it also counts how the atoms share the space.", "Our own script averages the atoms' charges, and gives any maximum of the density on a bond between two like atoms of a non-metal or metalloid to those atoms.", "Electrons between the atoms, as in an electride, count as an atom's unless the density has a maximum there.", "The remaining notes are on the crystal's structure and ground state.", "r²SCAN can give a metal moments that are too large, or that the real one lacks, and can choose the wrong order."], "structure": {"cell": {"a": 3.919, "c": 10.878}, "sites": [["Y", "2a", 0, 0, 0], ["Fe", "4d", 0, 0.5, 0.25], ["Ge", "4e", 0, 0, 0.3857]], "relaxed_in": "r²SCAN", "starting_structure": "a calculated one from the Materials Project"}, "values": {"mean_charges_e": {"Y": 1.68, "Fe": 0.17, "Ge": -1.01}, "mean_basin_volumes_Å3": {"Y": 15.2, "Fe": 13.8, "Ge": 20.4}}, "ground_state": {"method": "r²SCAN", "program": "our DFT code", "energy_above_hull_meV_per_atom": 0, "magnetic_order": "ferromagnetic"}, "run_times": {"this_property": ["Our DFT code, r²SCAN single point with Bader charges (5 atoms, 1,568 k-points, spin-polarised): 41 s on 4 vCPUs (AMD EPYC)."]}}